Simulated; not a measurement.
{"material": "amorphous Ga₀.₆Dy₀.₄O₁.₅ on GaN", "family": "amorphous insulators on GaN and silicon carbide", "design": {"channel": "GaN", "host": "Ga", "guest": "Dy", "share": 0.4, "nitrogen": 0}, "what": "one cell of amorphous Ga₀.₆Dy₀.₄O₁.₅", "formula": "Dy18Ga26O66", "method": "Quenched from the melt with the learned potential PET-MAD, which also gave the vibrations, and relaxed with its cell in r²SCAN (our DFT code). The gap with vibrations is from one snapshot, so its difference from the gap at rest is noisy. A gap is at Γ. It passes over one filled level for every 20 anions, and up to as many empty ones that are spread over fewer than ten atoms. The optical permittivity is from r²SCAN in VASP.", "check_against_measurements": {"summary": "Barriers for holes were compared with 18 photoemission values from three groups, mostly of simple oxides on GaN. A change of insulator within one group's values was 0.63 eV off, against 1.03 eV for predicting no change, but among the metal oxides alone it was hardly better than predicting no change. Barriers for electrons failed the same check (1.6 eV off, no better than no change), and oxynitrides, the interface's own dipole and the other properties are unchecked.", "properties": {"barrier for holes": {"bar": "missed, with an error in a change of 0.63 eV, where 0.5 was allowed and predicting no change gives 1.03", "least_change_taken_as_resolved": "0.65 eV"}}, "failed": {"barrier for electrons": "an error in a change of 1.63 eV, against a bar of 0.50 and 1.60 for predicting no change"}}, "known_limit": "Against 12 measured cases on GaN and SiC, ten of this method's conduction edges were within about 0.8 eV, as often high as low. MgO's was about 3 eV too low, and that of an oxide of Al and Ti 1.5 eV too high. So a change in the barrier for electrons between insulators was no better than predicting none. Where our DFT code holds a lanthanide's 4f shell in the core, it uses pslibrary's PAW files with an added f projector. That projector was set by agreement with VASP, so a repeat in VASP isn't wholly independent.", "caveats": ["The learned potential treated Dy as Y. DFT has Dy with its 4f shell in the core, so the edges leave out any 4f levels.", "By our own rule, a cell is partly crystallised if its cations' strongest Bragg peak is over half a perfect crystal's. Glassy ones have 0.15 to 0.4 of it, and some lie between.", "The hybrid's gaps of these glasses can miss those of real films by about 2 eV either way. Silica's is 9.9 eV against a measured 8.9 (Afanas'ev and Stesmans, 2000), and MgO's barriers on GaN are 2.3 eV for holes and 0.1 for electrons, against a measured 1.2 and 2.8 (Supardan and colleagues, 2019)."], "quench_ps": 14.1, "partly_crystallised": false, "density_g_cm3": 6.611, "optical_permittivity_zz": 3.608, "gap_ev": {"r2scan": 3.232, "hse06": 4.321, "dielectric_dependent_pbe0": 5.319, "dielectric_dependent_pbe0_with_vibrations": 5.025}, "cations": {"Dy": {"anions_around": 6.333, "median_bond_angstrom": 2.303}, "Ga": {"anions_around": 4.462, "median_bond_angstrom": 1.879}}, "largest_force_left_ev_angstrom": 0.041, "structure_from_learned_potential": {"lattice_angstrom": [[11.387, 0.0, 0.0], [0.0, 11.387, 0.0], [0.0, 0.0, 11.387]], "sites_fractional": [["O", 0.4163, 0.0405, 0.4456], ["Dy", 0.2442, 0.9231, 0.9493], ["O", 0.4105, 0.983, 0.8519], ["O", 0.3617, 0.6038, 0.1844], ["Dy", 0.9933, 0.6684, 0.9531], ["O", 0.9927, 0.1349, 0.7262], ["Dy", 0.8915, 0.1114, 0.2917], ["O", 0.7948, 0.43, 0.1686], ["O", 0.6209, 0.6375, 0.1782], ["Ga", 0.6022, 0.6423, 0.4059], ["O", 0.0816, 0.5179, 0.8202], ["Ga", 0.7287, 0.5335, 0.6018], ["O", 0.9068, 0.2224, 0.4515], ["Ga", 0.1724, 0.5175, 0.6831], ["O", 0.131, 0.9797, 0.09], ["O", 0.7454, 0.5678, 0.3789], ["O", 0.758, 0.0198, 0.4173], ["Ga", 0.5061, 0.857, 0.8925], ["Dy", 0.5825, 0.1318, 0.3904], ["O", 0.2279, 0.4201, 0.3668], ["O", 0.6315, 0.1995, 0.9952], ["Dy", 0.0899, 0.505, 0.2395], ["Dy", 0.8427, 0.0926, 0.5988], ["O", 0.4234, 0.2804, 0.4017], ["Ga", 0.5077, 0.5224, 0.1955], ["O", 0.5429, 0.0648, 0.1922], ["O", 0.6355, 0.8689, 0.9968], ["O", 0.9738, 0.3793, 0.6733], ["Dy", 0.1423, 0.1628, 0.1156], ["Ga", 0.8981, 0.6246, 0.3969], ["O", 0.8153, 0.6155, 0.9981], ["O", 0.7965, 0.0076, 0.8957], ["Ga", 0.7628, 0.8638, 0.3681], ["O", 0.8776, 0.5991, 0.5704], ["O", 0.8791, 0.2804, 0.9322], ["Ga", 0.7944, 0.9194, 0.0476], ["O", 0.0284, 0.9809, 0.5691], ["Ga", 0.2657, 0.2026, 0.8408], ["O", 0.5078, 0.5195, 0.3614], ["Ga", 0.3875, 0.8797, 0.4349], ["O", 0.7463, 0.2099, 0.7393], ["Ga", 0.6332, 0.2914, 0.6497], ["Ga", 0.7804, 0.594, 0.1541], ["O", 0.1646, 0.7435, 0.0332], ["O", 0.4039, 0.8157, 0.0275], ["O", 0.2302, 0.8814, 0.4843], ["O", 0.9288, 0.8321, 0.0347], ["Ga", 0.3035, 0.6824, 0.3208], ["Ga", 0.9338, 0.5357, 0.7214], ["O", 0.2085, 0.3668, 0.1379], ["O", 0.7712, 0.502, 0.7582], ["O", 0.2609, 0.1159, 0.7063], ["O", 0.3068, 0.1782, 0.2253], ["Ga", 0.3188, 0.1574, 0.389], ["Ga", 0.1164, 0.0306, 0.7005], ["O", 0.5917, 0.1484, 0.5805], ["O", 0.4511, 0.7341, 0.7903], ["O", 0.4602, 0.3714, 0.1611], ["O", 0.0195, 0.482, 0.0525], ["O", 0.9738, 0.4665, 0.3898], ["O", 0.4483, 0.8534, 0.5838], ["O", 0.2827, 0.1207, 0.9832], ["Ga", 0.1218, 0.9911, 0.44], ["Dy", 0.4536, 0.034, 0.6685], ["O", 0.6105, 0.802, 0.3818], ["O", 0.3442, 0.6541, 0.4715], ["Dy", 0.7975, 0.3768, 0.3628], ["Ga", 0.7468, 0.8922, 0.7934], ["Dy", 0.074, 0.3261, 0.4951], ["O", 0.314, 0.5641, 0.9424], ["O", 0.8314, 0.9139, 0.6614], ["O", 0.9337, 0.6919, 0.7803], ["O", 0.7104, 0.3842, 0.5381], ["O", 0.3868, 0.8227, 0.2871], ["O", 0.506, 0.3845, 0.6701], ["Dy", 0.4485, 0.494, 0.8248], ["Ga", 0.325, 0.3485, 0.2559], ["Dy", 0.382, 0.4567, 0.5161], ["Ga", 0.6765, 0.1399, 0.14], ["O", 0.5829, 0.5343, 0.9402], ["O", 0.2138, 0.3816, 0.6083], ["O", 0.7499, 0.867, 0.2056], ["Ga", 0.7106, 0.6003, 0.8789], ["O", 0.8176, 0.0715, 0.1142], ["O", 0.5971, 0.9237, 0.7378], ["O", 0.7125, 0.2226, 0.2782], ["O", 0.1161, 0.6534, 0.613], ["O", 0.1192, 0.2598, 0.8937], ["Dy", 0.9686, 0.7857, 0.6174], ["Dy", 0.4411, 0.2072, 0.054], ["Dy", 0.05, 0.8296, 0.1853], ["Ga", 0.3153, 0.6808, 0.0469], ["O", 0.3621, 0.3213, 0.8948], ["O", 0.0336, 0.9845, 0.3074], ["O", 0.3294, 0.5623, 0.6856], ["O", 0.1599, 0.8894, 0.7675], ["O", 0.8932, 0.7869, 0.4274], ["O", 0.1696, 0.1501, 0.4429], ["Dy", 0.5558, 0.8372, 0.1755], ["Dy", 0.2859, 0.7461, 0.6422], ["O", 0.6042, 0.6372, 0.5756], ["O", 0.1497, 0.6832, 0.2788], ["Dy", 0.1879, 0.4295, 0.9614], ["Ga", 0.9843, 0.2777, 0.8005], ["Ga", 0.9084, 0.3605, 0.0754], ["Ga", 0.7587, 0.1682, 0.8957], ["O", 0.9221, 0.6442, 0.2278], ["Ga", 0.5664, 0.7642, 0.6775], ["O", 0.9786, 0.257, 0.1845], ["O", 0.6957, 0.7354, 0.7874]]}, "structure_after_r2scan": {"lattice_angstrom": [[11.45, 0.36, -0.09], [0.36, 11.05, 0.101], [-0.09, 0.101, 11.515]], "sites_fractional": [["O", 0.426, 0.038, 0.4502], ["Dy", 0.2263, 0.9227, 0.9548], ["O", 0.3927, 0.0216, 0.844], ["O", 0.3892, 0.6212, 0.1746], ["Dy", 0.9928, 0.6675, 0.9509], ["O", 0.9763, 0.122, 0.7303], ["Dy", 0.8917, 0.1102, 0.2971], ["O", 0.7973, 0.4408, 0.1713], ["O", 0.6209, 0.6321, 0.1656], ["Ga", 0.5792, 0.6426, 0.4225], ["O", 0.0985, 0.5167, 0.8072], ["Ga", 0.7435, 0.5376, 0.5964], ["O", 0.8946, 0.2223, 0.453], ["Ga", 0.1828, 0.5341, 0.6701], ["O", 0.1033, 0.981, 0.0777], ["O", 0.7439, 0.5818, 0.4041], ["O", 0.7538, 0.0147, 0.4035], ["Ga", 0.4952, 0.884, 0.8931], ["Dy", 0.5813, 0.1311, 0.3825], ["O", 0.2727, 0.4818, 0.3376], ["O", 0.6286, 0.1982, 0.9989], ["Dy", 0.0919, 0.5059, 0.2406], ["Dy", 0.8263, 0.0975, 0.5968], ["O", 0.4166, 0.283, 0.4081], ["Ga", 0.5232, 0.5116, 0.1969], ["O", 0.5479, 0.0619, 0.1948], ["O", 0.6169, 0.8828, 0.0046], ["O", 0.9769, 0.3657, 0.6873], ["Dy", 0.1452, 0.1492, 0.1466], ["Ga", 0.8996, 0.6216, 0.3975], ["O", 0.8139, 0.6159, 0.992], ["O", 0.7917, 0.0015, 0.904], ["Ga", 0.7482, 0.8551, 0.358], ["O", 0.8965, 0.5933, 0.5729], ["O", 0.8755, 0.275, 0.9399], ["Ga", 0.7785, 0.9084, 0.0524], ["O", 0.0269, 0.9813, 0.5623], ["Ga", 0.2774, 0.1678, 0.8502], ["O", 0.5392, 0.4953, 0.3592], ["Ga", 0.4039, 0.8652, 0.4342], ["O", 0.7392, 0.209, 0.7461], ["Ga", 0.6321, 0.2907, 0.6455], ["Ga", 0.7828, 0.6132, 0.1489], ["O", 0.1639, 0.7396, 0.0315], ["O", 0.3928, 0.8245, 0.0198], ["O", 0.2485, 0.8909, 0.4973], ["O", 0.9195, 0.8219, 0.0396], ["Ga", 0.3088, 0.6766, 0.3086], ["Ga", 0.9438, 0.5319, 0.7273], ["O", 0.2085, 0.3619, 0.1452], ["O", 0.7854, 0.5035, 0.7543], ["O", 0.2437, 0.1272, 0.6944], ["O", 0.3174, 0.1741, 0.2374], ["Ga", 0.3184, 0.1568, 0.3978], ["Ga", 0.1123, 0.033, 0.6944], ["O", 0.613, 0.142, 0.5709], ["O", 0.4413, 0.7568, 0.7994], ["O", 0.4671, 0.3634, 0.1586], ["O", 0.0201, 0.4779, 0.0473], ["O", 0.977, 0.4571, 0.3887], ["O", 0.4579, 0.8593, 0.5916], ["O", 0.2784, 0.1086, 0.0118], ["Ga", 0.1294, 0.9909, 0.4418], ["Dy", 0.4562, 0.0517, 0.655], ["O", 0.5921, 0.8063, 0.3795], ["O", 0.3971, 0.6711, 0.4494], ["Dy", 0.7846, 0.3846, 0.361], ["Ga", 0.7414, 0.8984, 0.793], ["Dy", 0.0534, 0.3172, 0.5197], ["O", 0.3151, 0.5488, 0.9434], ["O", 0.8166, 0.9157, 0.6581], ["O", 0.9372, 0.6964, 0.7773], ["O", 0.7129, 0.3844, 0.5445], ["O", 0.3672, 0.8385, 0.281], ["O", 0.4872, 0.358, 0.6629], ["Dy", 0.4419, 0.468, 0.8215], ["Ga", 0.337, 0.3533, 0.2544], ["Dy", 0.3869, 0.4613, 0.5075], ["Ga", 0.6768, 0.1415, 0.144], ["O", 0.5884, 0.5137, 0.9102], ["O", 0.2066, 0.4116, 0.5675], ["O", 0.7379, 0.8282, 0.1998], ["Ga", 0.7124, 0.5918, 0.8734], ["O", 0.8125, 0.0501, 0.1332], ["O", 0.5858, 0.9428, 0.7568], ["O", 0.7076, 0.2305, 0.2758], ["O", 0.1313, 0.6815, 0.6066], ["O", 0.1235, 0.2429, 0.8933], ["Dy", 0.9623, 0.7878, 0.6102], ["Dy", 0.4385, 0.1914, 0.063], ["Dy", 0.0459, 0.8315, 0.1822], ["Ga", 0.3206, 0.6764, 0.0354], ["O", 0.3601, 0.2999, 0.8972], ["O", 0.056, 0.9945, 0.3006], ["O", 0.3397, 0.5699, 0.6789], ["O", 0.1662, 0.8924, 0.7711], ["O", 0.8881, 0.7884, 0.4238], ["O", 0.1665, 0.158, 0.4411], ["Dy", 0.5358, 0.8271, 0.1726], ["Dy", 0.2895, 0.772, 0.6587], ["O", 0.6038, 0.6349, 0.5883], ["O", 0.1521, 0.6881, 0.2776], ["Dy", 0.1889, 0.4129, 0.9606], ["Ga", 0.9822, 0.2601, 0.8144], ["Ga", 0.9071, 0.3632, 0.0781], ["Ga", 0.7541, 0.1694, 0.9007], ["O", 0.9245, 0.6419, 0.231], ["Ga", 0.5612, 0.7636, 0.6909], ["O", 0.9755, 0.2514, 0.187], ["O", 0.6921, 0.7399, 0.7917]]}, "run_times": ["r²SCAN and HSE06 on the channel's crystal in our DFT code (4 atoms): 11 s on 16 vCPUs (Intel Xeon).", "melt, quench and vibrations of the glass with PET-MAD, 6 runs (110 atoms): 1,735 to 2,980 s each on 4 vCPUs (AMD EPYC).", "r²SCAN relaxation of the glass in our DFT code, 6 runs (110 atoms): 299 to 1,157 s each on 16 vCPUs (Intel Xeon).", "levels of the glass in our DFT code, once with HSE06 and twice with dielectric-dependent PBE0, 6 runs (110 atoms): 525 to 899 s each on 16 vCPUs (Intel Xeon).", "melt and quench of the insulator on the channel with PET-MAD, 10 runs (297 atoms): 724 to 2,977 s each on 16 vCPUs (AMD EPYC, Intel Xeon).", "r²SCAN relaxation of the stack in our DFT code, 10 runs (387 atoms): 393 to 1,155 s each on 16 vCPUs (Intel Xeon)."]}